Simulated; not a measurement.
{"formula": "YNi4As2", "space_group": "P4_2/mnm", "property": "dilute substitutional solute", "of": {"solute": "Nb"}, "method": {"name": "r²SCAN supercell, relaxed in a fixed cell and corrected for its strain", "program": "dft", "known_error": "In pure non-magnetic metals, plain r²SCAN missed 22 measured heats of solution by 0.13 eV on average and up to 0.5, 32 changes of volume by 0.6 Å³ and up to 3.8, with transition metals' the worst, and 18 bindings with a vacancy by 0.07 eV and up to 0.2, and all three heats at saturation were 0.3 to 0.7 eV too high; no compound was checked."}, "notes": ["One atom of Nb took the place of one of Y or Ni or As in a supercell of 56 atoms that repeats every 10.2 Å, and the atoms were relaxed in the fixed cell. Each of three unlike sites was calculated."], "values": {"replaces": "Y", "heat_of_solution_from_its_element_eV": -0.42, "chemical_potential_of_the_replaced_atom_for_that_heat_from_its_element_eV": -2.67, "heat_of_solution_at_saturation_eV": 0.7, "change_of_volume_Å3_per_solute_atom": -8.6}, "structure": {"cell": {"a": 7.217, "c": 3.729}, "sites": [["Y", "2a", 0, 0, 0], ["Ni", "8i", 0.1539, 0.5872, 0], ["As", "4f", 0.2812, 0.2812, 0]], "relaxed_in": "r²SCAN", "starting_structure": "a calculated one from the Materials Project"}, "ground_state": {"method": "r²SCAN", "program": "dft", "energy_above_hull_meV_per_atom": 9, "magnetic_order": "none"}, "notes_on_the_results": {"notes": ["Its heat of solution on Y is −0.42 eV, counted from bcc Nb (space group Im-3m), so dissolving it gives off heat. That is for the growth of the host that favours the solute most, with a chemical potential, counted from the element at 0 K, of −2.67 eV for Y, in equilibrium with elemental Ni, solid YAs from the Materials Project and solid Y₆Ni₂₀As₁₃ (structure by analogy). The heat would be 0.23 eV on Ni and 2.01 eV on As, in the growth that favours each. At saturation the heat on Y is 0.70 eV, with chemical potentials, counted from the elements at 0 K, of −1.13 eV for Nb and −2.67 eV for Y, in equilibrium with elemental Ni, solid YAs from the Materials Project, solid Y₆Ni₂₀As₁₃ (structure by analogy) and solid NbNi₃ from the Materials Project. That heat depends on how stable solid Y₆Ni₂₀As₁₃ really is, for which only a predicted structure was used. The higher the heat at saturation, the less dissolves.", "With the Nb on Y, relaxing moves the nearest atoms: 6 As by 0.09 Å inwards on average; 12 Ni by 0.02 Å inwards. The Nb stays on the site, and as nearest neighbours has 6 As at 2.74 to 2.83 Å and 12 Ni at 3.16 Å. By the cell's stress and the host's bulk modulus, each atom of Nb would shrink the crystal by 8.6 Å³, or 62% of a mean atom's volume. For the fixed cell's strain, 0.03 eV has been taken off its energy there. For a large misfit, larger cells changed the heats by up to 0.2 eV in our three tests, and may change them by more. The Nb has next to no moment.", "On Ni the Nb would change the volume by +10.9 Å³, and has 6 Ni at 2.49 to 2.78 Å and 3 As at 2.54 to 2.59 Å. On As it would change the volume by +6.5 Å³, and has 6 Ni at 2.41 to 2.46 Å and 1 Y at 2.83 Å.", "No site between the atoms was calculated. Each cell was relaxed again after the Nb had been pushed 0.3 Å off its place, so that no symmetry could hold it. That gained no more than 0.02 eV. A lower form may still have been missed. Zero-point motion and the entropy of vibrations are left out."]}, "run_times": {"this_property": ["Choice of a supercell: 2 s on 16 vCPUs (AMD EPYC).", "r²SCAN single point, 9 runs: from 10 s (14 atoms, 800 k-points) to 4.7 min (56 atoms, 200 k-points) on 16 vCPUs (AMD EPYC), summing to 14 min.", "r²SCAN relaxation in a fixed cell, 9 runs (56 atoms, 3×3×3 k-mesh): from 28 s to 2.2 min (both of those: 5 steps) on 16 vCPUs (AMD EPYC), summing to 10 min.", "Together these used 6.4 vCPU-hours.", "Its runs, timed or not, include those on the perfect crystal, but not any shared ones behind its elements' energies and its competing phases."]}}